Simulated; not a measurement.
{"formula": "Cr2O3F", "space_group": "Imma", "property": "optical response and colour of a metal", "method": {"name": "r²SCAN+U (U = 1 eV on Cr)", "program": "dft", "known_error": "In our tests on 21 metals, its reflectance near 633 nm missed the measured one by 4 percentage points in the median, but by 19 to 28 in copper, TiN and AuAl₂, and in an earlier test by 38 in VN."}, "notes": ["The spectrum is that of independent particles, without local fields or spin–orbit coupling. The free electrons' damping isn't calculated, but taken as 0.1 eV. The transitions between bands are smeared by 0.1 eV, and their lifetimes, which would smooth peaks and dips, are left out.", "A reflectance is a flat surface's at normal incidence, and the colour is that of its mirror reflection in daylight. They and ε are means over polarisations. The film is free-standing and has that mean ε, and the sunlight is AM1.5G. The sphere is far smaller than the wavelength, and a value for a range is a mean over photon energy. The dip is the lowest clear local minimum from 390 to 750 nm, and its place is only rough.", "These are the figures of the magnetic order that is given, and can change much with that order. The plasma energy and colour can be far off if the moments are false.", "The lowest plasmon is taken as the first energy at which ε₁ rises through zero with an ε₂ under 2, or under 5 if that zero is sharp. The strongest peak of energy loss can lie far higher.", "The remaining notes are on the crystal's structure and ground state.", "r²SCAN+U can choose the wrong magnetic order, or give one to a crystal that really has none."], "caution": "The crystal's structure or ground state is in some doubt; see the notes after the results.", "structure": {"cell": {"a": 5.876, "b": 6.25, "c": 6.543}, "sites": [["Cr", "4c", 0.25, 0.25, 0.25], ["Cr", "4e", 0, 0.25, 0.7174], ["O", "4e", 0, 0.25, 0.4381], ["O", "8g", 0.25, 0.5555, 0.25], ["F", "4e", 0, 0.25, 0.05]], "relaxed_in": "r²SCAN+U (U = 1 eV on Cr)", "starting_structure": "a calculated one from the Alexandria database"}, "values": {"unscreened_plasma_energy_of_free_electrons_eV": 1.69, "least_unscreened_plasma_energy_over_polarisations_eV": 1.42, "polarisation_of_plasmon_and_onset": "along b", "lowest_plasmon_eV": 6.75, "interband_onset_eV": null, "reflectance_percent": {"450 nm": 16, "550 nm": 12, "633 nm": 11, "650 nm": 11}, "permittivity_at_633_nm": {"ε1": 3.2, "ε2": 1.6}, "dip_in_reflectance": {"wavelength_nm": 630, "reflectance_percent": 11}, "interband_ε2": {"0.5 eV": 8.7, "0.75 eV": 3.9, "1 eV": 3.6, "1.25 eV": 4.1, "1.5 eV": 2.7, "2 eV": 1.5, "3 eV": 1.4, "5 eV": 5.2}, "colour_CIELAB": {"L*": 42, "a*": 1, "b*": -8, "C*": 8}, "sunlight_absorbed_by_an_opaque_piece_percent": 80, "daylight_through_a_10_nm_film_percent": 85, "width_of_hyperbolic_range_eV": 0.0, "absorption_of_a_small_sphere_in_water_um2_per_um3": {"400 to 700 nm": 5.7, "700 to 1350 nm": 11}, "mean_interband_ε2_from_800_to_2500_nm": 4.2}, "ground_state": {"method": "r²SCAN+U", "program": "dft", "energy_above_hull_meV_per_atom": 29, "magnetic_order": "ferromagnetic"}, "notes_on_the_results": {"notes": ["The free electrons' plasma energy is 1.69 eV (1.7 along a, 1.9 along b and 1.4 along c). The plasmon is given for light polarised along b, where the crystal conducts best. That polarisation's ε₁ first rises through zero at 1.03 eV, but with an ε₂ of 4.4 that is too damped to count as a plasmon. With such a loss a zero counts only if its width is under a fifth of its energy, and this one's width is 0.56 eV. The lowest zero that is sharp, or has little loss, is the plasmon at 6.75 eV. By axis, the lowest plasmons are: none under 8 eV (a zero at 1.06 eV is too damped) along a, 6.75 eV (a zero at 1.03 eV is too damped) along b and none under 8 eV (a zero at 0.70 eV is too damped) along c.", "Up to 8 eV, the mean ε₂ of the transitions between bands has a local peak of 5.7 at 5.3 eV. For light polarised along b, the ε₂ of the transitions between bands is already over 1 at 0.3 eV, the lowest energy that is looked at, so no onset is given. A clear window, in which it stays under 1 just above the plasmon, is looked for only where the plasmon lies under 5 eV.", "At 633 nm, depending on the polarisation, it reflects 7% along a, 15% along b and 10% along c, a contrast of 8 points.", "Between 0.5 and 5 eV, a small sphere of it in water absorbs with its most prominent peak at 1.44 eV, where its cross-section for each volume is 13 μm² per μm³ and ε is 1.0 + 3.3i for the polarisation that absorbs most. By 5 eV that cross-section has risen further, to 26. The sphere's plasmon needs ε₁ near −3.5 and a small ε₂.", "From 7.03 eV to 7.41 eV, ε₁ is negative for one polarisation and positive for another, and that is the widest of several such stretches. But to count as hyperbolic it has to be larger in size than ε₂ in both, and no such range is 0.05 eV wide. Within that stretch it comes nearest at 7.24 eV, where ε is 2.0 + 4.5i along a, −0.41 + 4.4i along b and 1.6 + 3.4i along c.", "The remaining notes are on the crystal's structure and ground state.", "The crystal comes out as a metal with its U, which suits insulators: a U favours moments, and an order of charges or orbitals that would open a gap can be missed."]}, "run_times": {"this_property": ["r²SCAN+U single point with independent-particle optics (12 atoms, 9×9×9 k-mesh, 121 bands, k·p interpolation between the k-points, spin-polarised): 1.7 min on 16 vCPUs (Intel Xeon)."]}}